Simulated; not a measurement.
{"formula": "HfTi2Ni2Pd2As4", "space_group": "Pm", "property": "relaxed structure and formation energy", "method": {"name": "r²SCAN", "program": "dft", "known_error": "On compounds other than oxides and halides in our tests, it missed measured formation enthalpies by 0.06 eV per atom and volumes by 1.6% on average. Its competing phases and elements may have used any of our builds. Put on one zero, their energies agreed within 0.13 meV per atom in nine of ten, but about one magnetic run in fifty ended in another state."}, "notes": ["A learned potential took the relaxation's first steps, and DFT finished it. No distortion of lower symmetry was looked for, except any that an order of spins or orbitals brings, so the crystal may be unstable against one.", "The values with spin–orbit coupling rest on a further run, with no atom moved. All the others leave it out.", "The hull is built from a list of measured and predicted phases of these elements, in the same method. Most of those were relaxed by a learned potential and then loosely by DFT, which in a few left the potential's cell as it was.", "In our tests the cohesive energies of 22 transition metals missed by 0.4 eV per atom on average, and a compound carries its elements' errors in proportion.", "The states at the Fermi level are averaged over about 0.1 eV.", "A label such as Ti1 counts that element's sites, in the structure's order.", "The formation energy is relative to hcp Hf, ω-Ti (lower in r²SCAN than its usual form), ferromagnetic fcc Ni, fcc Pd (ferromagnetic in r²SCAN, unlike the real metal; the moments lower that metal by about 10 meV per Pd atom) and black As (not its usual form).", "Our list of phases has no other structure of this formula, so none was compared."], "values": {"formation_energy_eV_per_atom": -0.748, "energy_above_hull_meV_per_atom": 44, "cohesive_energy_eV_per_atom": 4.81, "band_gap_eV": 0.0, "states_at_fermi_level_per_eV_per_atom": 0.16, "unenhanced_sommerfeld_coefficient_mJ_per_K2_per_mol_of_atoms": 0.38, "density_g_per_cm3": 8.44, "volume_Å3_per_atom": 16.17, "magnetic_order": "none", "formation_energy_with_spin_orbit_eV_per_atom": -0.747, "band_gap_with_spin_orbit_eV": 0.0, "states_at_fermi_level_with_spin_orbit_per_eV_per_atom": 0.16, "dimensions_of_bonding": 3, "is_polar": true, "nearest_neighbours_Å": {"Ni–As": 2.34, "Pd–As": 2.44, "Hf–As": 2.58, "Ti–As": 2.59}, "neighbours": {"Hf": "5 As (1 at 2.58, 2 at 2.66 and 2 at 2.74 Å), 4 Ni (2 at 2.89 and 2 at 2.98 Å), 2 Pd at 2.92 and 3.22 Å and 2 Ti at 3.28 and 3.38 Å [1 more As at 3.60 Å]", "Ti1": "5 As (1 at 2.59, 2 at 2.62 and 2 at 2.65 Å), 2 Pd at 2.87 and 3.13 Å, 4 Ni (2 at 2.89 and 2 at 2.91 Å), 2 Hf at 3.28 and 3.38 Å and 2 Ti at 3.35 Å", "Ti2": "5 As (2 at 2.63, 1 at 2.72 and 2 at 2.78 Å), 2 Ni at 2.84 and 3.00 Å, 4 Pd (2 at 2.85 and 2 at 2.95 Å) and 2 Ti at 3.35 Å", "Ni1 and Ni2": "4 As at 2.34 to 2.67 Å, 2 Pd at 2.69 to 2.83 Å, 2 Hf at 2.89 to 2.98 Å and 3 Ti at 2.84 to 3.00 Å [NiAs₄ tetrahedron, uneven bonds, angles 93 to 117°]", "Pd1 and Pd2": "4 As at 2.44 to 2.55 Å, 2 Ni at 2.69 to 2.83 Å, 3 Ti at 2.85 to 3.13 Å and 1 Hf at 2.92 to 3.22 Å [PdAs₄ tetrahedron, angles 97 to 119°]", "As1": "2 Ni at 2.34 Å, 2 Pd at 2.48 and 2.55 Å and 3 Ti (1 at 2.59 and 2 at 2.63 Å)", "As2": "2 Ni at 2.43 Å, 2 Pd at 2.44 and 2.55 Å, 1 Hf at 2.58 Å and 2 Ti at 2.78 Å", "As3": "2 Ni at 2.39 and 2.51 Å, 2 Pd at 2.51 Å, 2 Ti at 2.65 Å and 2 Hf at 2.66 Å", "As4": "2 Ni at 2.38 and 2.67 Å, 2 Pd at 2.50 Å, 3 Ti (2 at 2.62 and 1 at 2.72 Å) and 2 Hf at 2.74 Å"}, "shortest_distances_of_other_pairs_Å": {"Hf–Hf": 3.75, "Ni–Ni": 3.75, "Pd–Pd": 3.75}, "lowest_mixture_of_other_formulas": [{"formula": "Ti3Ni4As4", "space_group": "Pm", "share_of_atoms": 0.5, "formation_energy_eV_per_atom": -0.76, "structure_is_from": "OQMD"}, {"formula": "Hf3Pd4As4", "space_group": "Pm", "share_of_atoms": 0.283, "formation_energy_eV_per_atom": -0.847, "structure_is_from": "OQMD"}, {"formula": "HfPd5As", "space_group": "P4/mmm", "share_of_atoms": 0.097, "formation_energy_eV_per_atom": -0.684, "structure_is_from": "Alexandria"}, {"formula": "TiAs", "space_group": "P6_3/mmc", "share_of_atoms": 0.091, "formation_energy_eV_per_atom": -1.06, "structure_is_from": "the Materials Project"}, {"formula": "PdAs2", "space_group": "Pa-3", "share_of_atoms": 0.03, "formation_energy_eV_per_atom": -0.345, "structure_is_from": "the Materials Project"}], "energy_above_that_mixture_meV_per_atom": 44}, "structure": {"cell": {"a": 6.401, "b": 3.751, "c": 7.413, "beta": 91.33}, "sites": [["Hf", "1a", 0, 0, 0], ["Ti", "1a", 0.4953, 0, 0.1256], ["Ti", "1b", 0.5659, 0.5, 0.4959], ["Ni", "1b", 0.1849, 0.5, 0.2532], ["Ni", "1b", 0.6674, 0.5, 0.8715], ["Pd", "1a", 0.4002, 0, 0.7452], ["Pd", "1a", 0.8923, 0, 0.3809], ["As", "1a", 0.2884, 0, 0.4225], ["As", "1a", 0.7928, 0, 0.6969], ["As", "1b", 0.2863, 0.5, 0.9445], ["As", "1b", 0.7747, 0.5, 0.1808]], "relaxed_in": "r²SCAN", "before_relaxation": {"source": "a calculated one from the Open Quantum Materials Database", "space_group": "Pm", "cell": {"a": 6.395, "b": 3.776, "c": 7.475, "beta": 91.08}, "sites": [["Hf", "1a", 0, 0, 0], ["Ti", "1a", 0.4939, 0, 0.1265], ["Ti", "1b", 0.5654, 0.5, 0.4938], ["Ni", "1b", 0.186, 0.5, 0.2532], ["Ni", "1b", 0.6717, 0.5, 0.8698], ["Pd", "1a", 0.4012, 0, 0.7449], ["Pd", "1a", 0.8908, 0, 0.3786], ["As", "1a", 0.2875, 0, 0.4244], ["As", "1a", 0.7978, 0, 0.695], ["As", "1b", 0.2876, 0.5, 0.9436], ["As", "1b", 0.7722, 0.5, 0.1802]]}}, "notes_on_the_results": {"notes": ["Through its 5 As, Hf shares edges with 2 Hf, 2 Ti, 4 Ni and 2 Pd, and corners with 8 Ti, 2 Ni and 6 Pd. Through its 5 As, Ti1 shares edges with 2 Hf, 4 Ti, 4 Ni and 2 Pd, and corners with 4 Hf, 2 Ni and 6 Pd. Through its 5 As, Ti2 shares edges with 4 Ti, 2 Ni and 4 Pd, and corners with 4 Hf, 6 Ni and 2 Pd. Through its 4 As, Ni1 shares edges with 2 Hf, 3 Ti and 2 Pd, and corners with 5 Ti, 4 Ni (Ni–As–Ni 106 to 120°) and 4 Pd. Through its 4 As, Ni2 shares edges with 2 Hf, 3 Ti and 2 Pd, and corners with 2 Hf, 3 Ti, 4 Ni (Ni–As–Ni 101 to 120°) and 4 Pd. Through its 4 As, Pd1 shares edges with 1 Hf, 3 Ti and 2 Ni, and corners with 3 Hf, 3 Ti, 4 Ni and 4 Pd (Pd–As–Pd 97 to 115°). Through its 4 As, Pd2 shares edges with 1 Hf, 3 Ti and 2 Ni, and corners with 3 Hf, 5 Ti, 4 Ni and 4 Pd (Pd–As–Pd 97 to 115°).", "No lower state came from starting with parallel spins.", "It has no gap, as the valence and conduction bands overlap, by at least 0.34 eV.", "With spin–orbit coupling it has no gap, as the valence and conduction bands overlap by at least 0.33 eV. Without it there is none, as they overlap by at least 0.34 eV. The two overlaps come from different k-points, so a change in them needn't all be the coupling's."]}, "run_times": {"relaxation_and_ground_state": ["The learned potential PET-OMat, first guess at the structure, which DFT may not use (11 atoms): 6 s on 4 vCPUs (AMD EPYC).", "r²SCAN single point, 2 runs (11 atoms): 44 s (192 k-points, light settings) and 66 s (54 k-points, spin-polarised) on 4 vCPUs (Intel Xeon).", "r²SCAN single point, 3 runs (11 atoms): from 23 s to 62 s (both of those: 192 k-points, spin-polarised, light settings) on 16 vCPUs (Intel Xeon), summing to 1.9 min.", "r²SCAN relaxation (11 atoms, 210 k-points, 6 steps): 27 s on 16 vCPUs (Intel Xeon).", "r²SCAN single point with band energies, 3 runs (11 atoms, 252 k-points): from 16 s (bands at 30 k-points) to 95 s (bands at 1,148 k-points) on 16 vCPUs (Intel Xeon), summing to 3.1 min.", "r²SCAN single point with density of states (11 atoms, 96 k-points, 768-point k-mesh for the density of states): 10 s on 16 vCPUs (AMD EPYC).", "r²SCAN+SOC single point with density of states (11 atoms, 96 k-points, 768-point k-mesh for the density of states): 2.7 min on 16 vCPUs (Intel Xeon).", "r²SCAN+SOC single point with band energies (11 atoms, 96 k-points, bands at 15 k-points): 80 s on 16 vCPUs (Intel Xeon).", "Together these used 2.7 vCPU-hours."]}}